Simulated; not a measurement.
{"formula": "BaAg2GeTe3Se", "space_group": "P1", "property": "phonon spectrum", "method": {"name": "harmonic phonons by finite displacements in r²SCAN+rVV10", "program": "The DFT code for the forces and phonopy 4.13 for the dynamical matrices, with our own scripts for the force constants, their interpolation and the sums", "known_error": "In our tests on crystals that r²SCAN makes metals without moments, the entropy at 298 K was typically 2% from the measured one and at worst 13% too low (13 crystals), the highest optical frequency at Γ, without any longitudinal shift, typically 4% and at worst 14% (14), and the zone's boundary wasn't tested. Those tests had phonopy's usual interpolation, and not this one, which hasn't been tested against measurement. It's least sure for the softest sound waves, which it can make too stiff or too soft, and so for the displacements, above all in layers, chains or molecules."}, "notes": ["The force constants are from frozen waves at 8 distinct wavevectors, on a superlattice that is at least 13 Å across. The softest waves were calculated again with more k-points.", "The band gap in r²SCAN+rVV10 is too small for Born charges, so the LO–TO splitting is left out near Γ, and the top of each band of modes may be too low. So may the highest frequency, and any gap between the bands may be too wide or not be real.", "The sums over the modes are given whether or not the crystal survives to each temperature, and leave out anharmonicity and thermal expansion.", "The k-points can move a metal's low modes far: in our tests a denser mesh raised one by half in one metal, and made a large imaginary one real in another.", "An instability that the Fermi surface causes between the calculated wavevectors could be missed, as could a weak one to a uniform strain.", "The Debye temperature is that of a Debye spectrum with the same mean frequency, and can lie far from the usual one, which rests on the sound waves.", "Wavevectors q are in the reciprocal axes of the conventional cell.", "The values leave out spin–orbit coupling.", "The remaining notes are on the crystal's structure and ground state.", "The ground state's two gaps alone don't show whether spin–orbit coupling has inverted the bands.", "r²SCAN+rVV10 puts Cu's and Ag's filled d levels too high, so such a compound's gap is typically 0.6 to 1.1 eV too narrow, and can close."], "caution": "Some of these results are doubtful; see the notes after them.", "structure": {"cell": {"a": 6.825, "b": 6.756, "c": 6.933, "alpha": 111.45, "beta": 115.03, "gamma": 101.36}, "sites": [["Ag", "1a", 0, 0, 0], ["Ag", "1a", 0.3755, 0.3842, 0.0703], ["Ba", "1a", 0.1557, 0.6787, 0.5018], ["Ge", "1a", 0.675, 0.1543, 0.5048], ["Te", "1a", 0.0327, 0.5321, 0.8976], ["Te", "1a", 0.3056, 0.2029, 0.4971], ["Te", "1a", 0.6387, 0.13, 0.1082], ["Se", "1a", 0.7021, 0.8171, 0.5259]], "relaxed_in": "r²SCAN+rVV10", "starting_structure": "a calculated one from the Open Quantum Materials Database"}, "values": {"has_imaginary_modes": false, "highest_frequency_cm-1": 266, "optical_frequencies_at_gamma_cm-1": [16, 26, 32, 39, 51, 63, 69, 75, 91, 95, 96, 99, 112, 123, 123, 150, 170, 173, 223, 228, 260], "frequencies_at_zone_boundary_cm-1": {"q = (1/2, 0, 0)": [12, 29, 31, 36, 37, 49, 54, 58, 59, 68, 75, 82, 83, 90, 110, 115, 118, 131, 152, 169, 175, 230, 232, 262], "q = (0, 0, 1/2)": [14, 26, 30, 32, 38, 50, 56, 62, 62, 74, 76, 81, 86, 90, 99, 115, 120, 125, 153, 169, 174, 228, 232, 263], "q = (1/2, 1/2, 0)": [15, 23, 28, 30, 35, 47, 51, 56, 65, 74, 78, 81, 88, 98, 104, 110, 118, 126, 153, 168, 175, 227, 232, 263], "q = (1/2, 0, 1/2)": [16, 21, 33, 33, 44, 47, 51, 59, 63, 69, 76, 78, 89, 94, 106, 113, 118, 127, 154, 169, 174, 226, 233, 262], "q = (1/2, 1/2, 1/2)": [18, 26, 26, 42, 53, 57, 58, 64, 65, 74, 78, 87, 90, 95, 97, 104, 111, 129, 155, 171, 174, 230, 235, 266], "q = (0, 1/2, 0)": [18, 24, 30, 33, 44, 46, 54, 58, 63, 71, 76, 81, 89, 96, 105, 109, 116, 125, 150, 170, 176, 226, 231, 265], "q = (0, 1/2, 1/2)": [19, 29, 32, 37, 40, 48, 54, 58, 62, 70, 76, 81, 84, 89, 108, 112, 118, 125, 156, 168, 174, 225, 232, 266]}, "dispersion_cm-1": {"(ζ, 0, 0)": {"ζ = 0": [0, 0, 0, 16, 26, 32, 39, 51, 63, 69, 75, 91, 95, 96, 99, 112, 123, 123, 150, 169, 173, 223, 229, 260], "ζ = 1/8*": [11, 13, 17, 23, 28, 36, 40, 53, 63, 66, 75, 89, 93, 97, 100, 112, 122, 124, 151, 170, 173, 224, 229, 260], "ζ = 1/4*": [16, 20, 23, 33, 37, 43, 47, 53, 61, 64, 74, 86, 88, 95, 104, 114, 121, 127, 152, 169, 174, 227, 230, 261], "ζ = 3/8*": [14, 25, 29, 36, 41, 46, 51, 58, 61, 66, 73, 83, 85, 92, 107, 115, 119, 129, 152, 169, 175, 229, 231, 261], "ζ = 1/2": [12, 29, 31, 36, 37, 49, 54, 58, 59, 68, 75, 82, 83, 90, 110, 115, 118, 131, 152, 169, 175, 230, 232, 262]}, "(0, ζ, 0)": {"ζ = 0": [0, 0, 0, 16, 26, 32, 39, 51, 63, 69, 75, 91, 95, 96, 99, 112, 123, 123, 150, 169, 173, 223, 229, 260], "ζ = 1/8*": [9, 12, 18, 21, 30, 35, 39, 52, 62, 68, 75, 92, 94, 96, 100, 111, 122, 123, 150, 170, 173, 224, 229, 261], "ζ = 1/4*": [14, 20, 24, 31, 35, 39, 47, 53, 61, 65, 76, 89, 92, 98, 101, 110, 120, 124, 150, 170, 175, 225, 230, 263], "ζ = 3/8*": [17, 23, 29, 33, 40, 48, 49, 58, 63, 67, 76, 83, 90, 98, 104, 109, 117, 125, 150, 170, 175, 226, 230, 264], "ζ = 1/2": [18, 24, 30, 33, 44, 46, 54, 58, 63, 71, 76, 81, 89, 96, 105, 109, 116, 125, 150, 170, 176, 226, 231, 265]}, "(0, 0, ζ)": {"ζ = 0": [0, 0, 0, 16, 26, 32, 39, 51, 63, 69, 75, 91, 95, 96, 99, 112, 123, 123, 150, 169, 173, 223, 229, 260], "ζ = 1/8*": [9, 13, 17, 24, 30, 36, 40, 51, 63, 67, 75, 90, 93, 95, 101, 112, 122, 124, 151, 170, 173, 224, 229, 261], "ζ = 1/4*": [13, 21, 24, 31, 36, 44, 49, 56, 62, 65, 75, 86, 88, 93, 102, 114, 120, 124, 153, 170, 174, 226, 230, 262], "ζ = 3/8*": [15, 25, 30, 32, 36, 50, 55, 59, 63, 71, 75, 83, 84, 92, 101, 116, 118, 125, 154, 169, 174, 227, 231, 263], "ζ = 1/2": [14, 26, 30, 32, 38, 50, 56, 62, 62, 74, 76, 81, 86, 90, 99, 115, 120, 125, 153, 169, 174, 228, 232, 263]}}, "density_of_states": {"bin_width_cm-1": 20, "percent_of_modes": [5, 14, 15, 13, 13, 11, 5, 4, 8, 0, 0, 8, 0, 4]}, "mean_frequency_cm-1": 102, "mean_frequency_by_element_cm-1": {"Ag": 68, "Ba": 74, "Ge": 187, "Te": 98, "Se": 127}, "debye_temperature_of_the_mean_frequency_K": 196, "widest_gap_cm-1": 47, "branch_groups": [{"branches": 18, "range_cm-1": [0, 131], "kinetic_energy_percent": {"Te": 41, "Ag": 27, "Ba": 17, "Se": 11}}, {"branches": 1, "range_cm-1": [150, 156], "kinetic_energy_percent": {"Te": 62, "Se": 27}}, {"branches": 2, "range_cm-1": [168, 176], "kinetic_energy_percent": {"Ag": 54, "Te": 25, "Se": 20}}, {"branches": 2, "range_cm-1": [223, 235], "kinetic_energy_percent": {"Ge": 72, "Te": 27}}, {"branches": 1, "range_cm-1": [260, 266], "kinetic_energy_percent": {"Ge": 60, "Se": 37}}], "zero_point_energy_meV_per_atom": 19.0, "vibrational_free_energy_meV_per_atom": {"50 K": 16, "100 K": 7, "200 K": -27, "298 K": -72, "600 K": -255, "1000 K": -557}, "vibrational_entropy_J_per_K_mol_atoms": {"50 K": 12.0, "100 K": 24.0, "200 K": 39.4, "298 K": 48.9, "600 K": 66.1, "1000 K": 78.8}, "isochoric_heat_capacity_J_per_K_mol_atoms": {"50 K": 14.2, "100 K": 20.3, "200 K": 23.5, "298 K": 24.2, "600 K": 24.8, "1000 K": 24.9}, "isochoric_specific_heat_at_298_K_J_per_g_K": 0.219, "mean_on_site_force_constant_N_per_m": {"Ag": 48, "Ba": 50, "Ge": 177, "Te": 93, "Se": 95}, "rms_displacement_along_one_axis_at_298_K_Å": {"Ag": 0.258, "Ba": 0.136, "Ge": 0.119, "Te": 0.136, "Se": 0.139}, "rms_displacement_along_one_axis_at_0_K_Å": {"Ag": 0.064, "Ba": 0.045, "Ge": 0.044, "Te": 0.044, "Se": 0.049}, "rms_displacement_by_axis_at_298_K_Å": {"Ag": {"a": 0.237, "b": 0.227, "c": 0.326}, "Ba": {"a": 0.147, "b": 0.132, "c": 0.129}, "Ge": {"a": 0.122, "b": 0.116, "c": 0.123}, "Te": {"a": 0.137, "b": 0.137, "c": 0.134}, "Se": {"a": 0.141, "b": 0.115, "c": 0.153}}}, "ground_state": {"method": "r²SCAN+rVV10", "program": "dft", "energy_above_hull_meV_per_atom": 30, "magnetic_order": "none"}, "notes_on_the_results": {"notes": ["For the interpolation, each force constant is shared among its pair's periodic images, with weights that fall as the seventh power of their distance, and the shares are then adjusted to meet Born and Huang's conditions of rotational invariance and zero stress. That leaves the modes at the superlattice's own wavevectors as they were calculated.", "With so small a gap the electrons are smeared by 0.15 eV, as a metal's are, which can put some of them across it.", "The zone's boundary is listed only where a wave doubles the cell. The softest mode there has 82% of its kinetic energy on Ag and 13% on Te. Ag moves furthest.", "It's calculated as a metal, without LO–TO splitting, so if the real crystal has a gap, the top of each band of modes may be too low.", "The dispersion's lines are in the reciprocal axes of the conventional cell, and run from Γ up to the wave that doubles the primitive cell. A point with * is interpolated, which is least sure for the lowest branches, and can make a real mode imaginary, or an imaginary one real. Without the LO–TO splitting, its longitudinal modes may be too low at ζ = 0, and any interpolated point is less sure."]}, "run_times": {"this_property": ["r²SCAN+rVV10 single point, 302 runs: from 22 s (8 atoms, 8×8×8 k-mesh) to 8.8 min (16 atoms, 720 k-points) on 16 vCPUs, summing to 9.9 h.", "phonopy, phonon spectrum and thermal properties from given force constants (8 atoms): 2 s on 4 vCPUs (AMD EPYC).", "phonopy, phonon spectrum and thermal properties from given force constants (8 atoms): 1 s on 1 vCPU (Intel Xeon).", "phonopy, phonon density of states from given force constants (8 atoms): 1 s on 1 vCPU (Intel Xeon).", "phonopy, phonon dispersion from given force constants (8 atoms): 1 s on 1 vCPU (Intel Xeon).", "Together these used 158 vCPU-hours."]}}